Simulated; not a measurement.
{"formula": "Y3Sc5", "space_group": "Pmm2", "property": "magnetic moments under pressure", "method": {"name": "r²SCAN, from cells of slightly less and more volume with the shape and atoms relaxed, at 0 K", "program": "dft", "known_error": "In our tests of r²SCAN on three strongly magnetic metals, the net moment's fall with pressure was within 12% of the measured one in two of them, but three times too small in YFe₂, and in 29 crystals whose d ln m/d ln V was 1 or more, another meta-GGA found no magnetic order in half, and typically differed by a factor of two in the rest."}, "notes": ["The remaining notes are on the crystal's structure and ground state.", "r²SCAN can give a metal moments that are too large, or that the real one lacks, and can choose the wrong order."], "structure": {"cell": {"a": 3.435, "b": 5.505, "c": 11.874}, "sites": [["Y", "1a", 0, 0, 0], ["Y", "1b", 0, 0.5, 0.1778], ["Y", "1c", 0.5, 0, 0.2739], ["Sc", "1a", 0, 0, 0.5197], ["Sc", "1b", 0, 0.5, 0.6798], ["Sc", "1c", 0.5, 0, 0.7527], ["Sc", "1d", 0.5, 0.5, 0.4416], ["Sc", "1d", 0.5, 0.5, 0.9145]], "relaxed_in": "r²SCAN", "starting_structure": "a calculated one from the Alexandria database"}, "values": {"log_moment_slope_with_log_volume": 0.52, "hydrostatic_bulk_modulus_GPa": 48.3}, "ground_state": {"method": "r²SCAN", "program": "dft", "energy_above_hull_meV_per_atom": 43, "magnetic_order": "ferromagnetic"}, "notes_on_the_results": {"notes": ["With 2% less and more volume (steps of 0.02 in ln V), and the shape and atoms relaxed, in the same magnetic order, the pressure changes by +1.00 and −0.93 GPa, which is a bulk modulus of 48.3 GPa. Each 1% of volume changes a by 0.33%, b by 0.38% and c by 0.29%.", "The integral of the spin density's size, which is 0.67 μB per atom, changes by −1.00% when squeezed and by +1.07% when stretched, so d ln m/d ln V is 0.52. The net moment changes by −0.051 and +0.055 μB per formula unit."]}, "run_times": {"this_property": ["r²SCAN relaxation in a fixed cell, 6 runs (8 atoms, 396 k-points, spin-polarised): from 43 s (3 steps) to 73 s (2 steps) on 16 vCPUs, summing to 6.0 min."]}}